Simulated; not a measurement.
{"formula": "HoPtAl", "space_group": "Pnma", "property": "electric field gradients and quadrupole couplings", "method": {"name": "r²SCAN", "program": "our DFT code", "known_error": "These runs use's own PAW data, which differ from the ground state's."}, "notes": ["The gradients are for atoms at rest. Vzz is the tensor's principal value of largest size. A coupling is the size of eQVzz/h, for the isotope's tabulated quadrupole moment Q (Stone, IAEA, INDC(NDS)-0833, 2021).", "Spin–orbit coupling is left out, which can move the gradients at and beside Pt. In our tests it moved some heavy elements' by next to nothing, and Bi's in Bi₂Se₃ by over half.", "We haven't compared a gradient at Pt with measurement, so the known error doesn't cover it.", "In our tests on five metals of lanthanides with 4f in the core, each relaxed in both codes, our DFT code's and VASP's gradients at atoms other than the lanthanide and Pt differed by up to a quarter, and small ones and their asymmetries by more.", "Any hyperfine field from the 4f moments of Ho is left out.", "The remaining notes are on the crystal's structure and ground state.", "Ho is calculated as trivalent, with its 4f electrons held in the core, so their moment and levels are left out. Its PAW file is pslibrary's, regenerated with an added f projector that was set by agreement with VASP.", "The ground state's values with spin–orbit coupling are our DFT code's without it, plus the changes that VASP finds in r²SCAN, since our DFT code can't add it with our PAW files that hold 4f electrons in the core."], "caution": "Some of these results are doubtful; see the notes after them.", "values": {"sites": {"Ho": {"Vzz_1e21_V_per_m2": null}, "Pt": {"Vzz_1e21_V_per_m2": 33.5, "asymmetry": 0.51, "Vzz_axis": "at 45° to its shortest bond (to Al)"}, "Al": {"Vzz_1e21_V_per_m2": -1.19, "asymmetry": 0.73, "isotope": "27Al", "quadrupole_coupling_size_MHz": 4.23, "highest_NQR_line_MHz": 1.17}}}, "structure": {"cell": {"a": 6.84, "b": 4.39, "c": 7.7}, "sites": [["Ho", "4c", 0.0294, 0.25, 0.181], ["Pt", "4c", 0.2714, 0.25, 0.8828], ["Al", "4c", 0.144, 0.25, 0.5634]], "relaxed_in": "r²SCAN", "starting_structure": "a calculated one from the Materials Project"}, "ground_state": {"method": "r²SCAN", "program": "our DFT code", "energy_above_hull_meV_per_atom": 0, "magnetic_order_without_4f_moments": "none"}, "notes_on_the_results": {"notes": ["In 10²¹ V/m², Vzz comes out as +11.6 (asymmetry 0.02) at Ho. That isn't given as a value, since the 4f electrons are frozen as a round shell, which leaves out their own gradient.", "By Löwdin's projections in our DFT code, Pt's d orbitals hold 8.98 electrons, and dxy + dx²−y² − (dxz + dyz)/2 − dz² is −0.01, with z along the axis of Vzz. These counts move charge from anions to cations, so they compare only between sites with like neighbours, and to about 0.03 electron. A positive imbalance makes Vzz more positive, but uneven p orbitals, which aren't counted, often outweigh it.", "The gradient at Pt is what is left of large parts that cancel.", "At Al, a coarser mesh of k-points may change the gradient by up to a quarter, or by 0.04 × 10²¹ V/m² where it is small.", "The remaining notes are on the crystal's structure and ground state.", "Learned potentials relaxed some other structures of this formula and put them higher, and DFT didn't calculate them, so one may still be lower."]}, "run_times": {"this_property": ["Our DFT code, r²SCAN single point with electric field gradients (12 atoms, 840 k-points): 61 s on 4 vCPUs (Intel Xeon).", "Our DFT code, r²SCAN single point with electric field gradients on a coarser k-mesh as a check (12 atoms, 400 k-points): 54 s on 4 vCPUs (Intel Xeon).", "Our DFT code, r²SCAN single point (12 atoms, 400 k-points): 13 s on 16 vCPUs (AMD EPYC).", "Together these used 11 vCPU-minutes."]}}